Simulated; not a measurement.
{"formula": "PbO2", "space_group": "C2/m", "property": "band gap under pressure", "method": {"name": "r²SCAN, from cells of slightly less and more volume with the shape and atoms relaxed, at 0 K", "program": "dft", "known_error": "In our tests of r²SCAN on nine mostly stiff crystals without moments, the gap's dE/d ln V was on average 1.0 eV from the measured one and its dE/dP 7 meV per GPa, though a soft crystal's error per GPa can be many times that."}, "notes": ["The slopes leave out spin–orbit coupling, which can change them."], "caution": "The crystal's structure or ground state is in some doubt; see the notes after the results.", "structure": {"cell": {"a": 15.581, "b": 3.396, "c": 5.018, "beta": 95.19}, "sites": [["Pb", "2a", 0, 0, 0], ["Pb", "4i", 0.3413, 0, 0.4544], ["O", "4i", 0.0903, 0, 0.351], ["O", "4i", 0.2335, 0, 0.7183], ["O", "4i", 0.4302, 0, 0.149]], "relaxed_in": "r²SCAN", "starting_structure": "a calculated one from the Open Quantum Materials Database"}, "values": {"gap_slope_with_pressure_meV_per_GPa": 39.0, "gap_slope_with_log_volume_eV": -1.59, "least_direct_gap_slope_with_log_volume_eV": 1.17, "hydrostatic_bulk_modulus_GPa": 40.7}, "measured": ["Measured on PbO2 (rutile type, P42/mnm): bulk modulus 175 GPa.", "Measured on PbO2 (P42/mnm): bulk modulus 170 GPa."], "ground_state": {"method": "r²SCAN", "program": "dft", "energy_above_hull_meV_per_atom": 45, "band_gap_eV": 0.07, "band_gap_with_spin_orbit_eV": 0.09, "magnetic_order": "none"}, "notes_on_the_results": {"notes": ["With 1% less and more volume (steps of 0.01 in ln V), and the shape and atoms relaxed, the pressure changes by +0.41 and −0.41 GPa, which is a bulk modulus of 40.7 GPa. Each 1% of volume changes a by 0.24%, b by 0.01% and c by 0.64%, and the angles too.", "The r²SCAN gap changes by +16 meV when squeezed and by −16 meV when stretched, so dE/d ln V is −1.59 eV and dE/dP is 39.0 meV per GPa.", "The least direct gap changes by −12 meV when squeezed and by +11 meV when stretched, so its dE/d ln V is 1.17 eV and its dE/dP is −28.7 meV per GPa.", "The remaining notes are on the crystal's structure and ground state.", "The crystal's relaxation moved far from the starting structure.", "The crystal lies 45 meV per atom above another structure of this formula, a measured one (COD 9014175) in space group P4_2/mnm.", "In r²SCAN, a gap as narrow as this crystal's is often half the real one, or less."]}, "run_times": {"this_property": ["r²SCAN relaxation in a fixed cell, 9 runs (9 atoms, 750 k-points): from 13 s (1 step) to 27 s (5 steps) on 16 vCPUs (AMD EPYC), summing to 2.8 min.", "r²SCAN single point with band energies, 3 runs (9 atoms, bands at 496 k-points): from 10 s (360 k-points) to 12 s (336 k-points) on 16 vCPUs (AMD EPYC), summing to 33 s.", "Together these used 54 vCPU-minutes."]}}